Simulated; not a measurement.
{"formula": "Sc2AuGa", "space_group": "P4/mmm", "property": "plasma frequency and Fermi velocity", "method": {"name": "r²SCAN", "program": "The DFT code and BoltzTraP2 26.3.1", "known_error": "In our tests on 28 metals, its plasma frequencies missed the measured ones by 13% in the median and were mostly too high, most of all in the magnets Fe and FeSn, at 1.7 and 2.6 times the measured."}, "notes": ["BoltzTraP2 interpolated the bands from 612 irreducible k-points. The sums over the Fermi surface are at 300 K, without spin–orbit coupling. The plasma frequency is Drude's, unscreened. All electrons are taken to have one mean free path λ, which isn't calculated. Correlations that make electrons heavier are left out."], "values": {"plasma_frequency_eV": 4.49, "rms_fermi_velocity_1e5_m_per_s": 4.89, "resistivity_times_mean_free_path_1e-16_ohm_m2": 12.5, "lowest_plasma_frequency_eV": 4.35, "highest_plasma_frequency_eV": 4.75, "resistivity_times_mean_free_path_along_best_axis_1e-16_ohm_m2": 11.2, "resistivity_times_mean_free_path_along_worst_axis_1e-16_ohm_m2": 13.2}, "structure": {"cell": {"a": 4.755, "c": 3.393}, "sites": [["Sc", "2e", 0, 0.5, 0.5], ["Au", "1a", 0, 0, 0], ["Ga", "1c", 0.5, 0.5, 0]], "relaxed_in": "r²SCAN", "starting_structure": "a calculated one from the Alexandria database"}, "ground_state": {"method": "r²SCAN", "program": "dft", "energy_above_hull_meV_per_atom": 28, "magnetic_order": "none"}, "notes_on_the_results": {"notes": ["The plasma frequency is 4.35 eV in the ab plane and 4.75 along c, with a root mean square of 4.49. On their own k-mesh, these sums have 0.62 states per eV and atom at the Fermi level.", "The resistivity times λ is 13.2 × 10⁻¹⁶ Ω m² in the ab plane and 11.2 along c, with a harmonic mean of 12.5."]}, "run_times": {"this_property": ["r²SCAN single point with band energies, 5 runs (4 atoms, 512 k-points): from 9 s (bands at 100 k-points) to 14 s (bands at 612 k-points) on 4 vCPUs (AMD EPYC), summing to 56 s.", "BoltzTraP2, band interpolation and Boltzmann transport, 3 runs (4 atoms, 5 bands): from 5 s (100 irreducible k-points) to 10 s (612 irreducible k-points) on 4 vCPUs (AMD EPYC), summing to 25 s.", "Together these used 5.4 vCPU-minutes."]}}